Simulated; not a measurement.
{"reaction": "In(iPr)Cl2 → InCl2 + iPr", "what": "Loss of iPr from dichloro(isopropyl)indium as a radical, in the gas", "ligands": {"iPr": "isopropyl"}, "about": "Each species is calculated as one uncharged molecule in vacuum, in its lowest form found, whatever its form in a real solid, liquid or vapour. Molecules are chosen to fill series, and some have never been made.", "series": ["Loss of iPr from M(iPr)Cl2 as a radical, in the gas", "Loss of X from InCl2X as a radical, in the gas", "Loss of iPr from In(iPr)Z2 as a radical, in the gas"], "method": {"program": "The DFT code, in Gaussian basis sets, with all electrons and scalar relativity (X2C).", "structures": "Shapes, conformers and spins were searched with the learned potential OrbMol-v2. The lowest few of each spin were then relaxed in PBE0-D3(BJ), which also gave the harmonic vibrations. That used x2c-TZVPPall on C and H, and the energies' basis on other atoms.", "energies": "Single points on those structures, each with a search for lower electronic states, in x2c-TZVPPall (quadruple zeta from K on) with added diffuse functions, and with no counterpoise correction. Open shells are unrestricted, and so is a singlet where that lowers it. Each species has the spin that is lowest in ωB97M-V, which is the main method. ωB97M(2) is a double hybrid.", "CCSD(T)": "On restricted Hartree–Fock orbitals, in x2c-TZVPPall, plus MP2's change on going to x2c-QZVPPall with added diffuse functions. Hf to Hg instead have cc-pwCVTZ-PP and cc-pwCVQZ-PP, with core potentials. The valence is correlated, with any shells just under it, and the rest is frozen. It isn't extrapolated to a complete basis.", "thermal_terms": "An ideal gas at 1 bar, of rigid rotors with PBE0-D3(BJ)'s unscaled harmonic vibrations. The entropy of modes under about 100 cm⁻¹ is damped by Grimme's formula. Only one conformer counts, so entropies and free energies of floppy molecules are rough. All the methods share these terms, and the spin–orbit shift.", "charges_and_bond_orders": "Intrinsic charges and spin populations come from the DFT code's own form of intrinsic atomic orbitals, and bond orders are Wiberg–Mayer indices in similar orbitals.", "spin_orbit_coupling": "Its shift is that of self-consistent two-component PBE0, in a triple-zeta basis with spin–orbit core potentials on heavy atoms. A light degenerate radical has its first-order lowering instead, and a free F, Cl or Br atom has its hydride's shift plus that lowering (an atom's from the DFT code's built-in PBE atom)."}, "check_against_measurements": "This reaction counts as unchecked, as the check had too few cases like it. On 36 measured main-group bond enthalpies (nearly all to H, halogens or alkyls, and none of them to Ga or In), ωB97M-V is off by a mean of 10 kJ/mol (3.1%), and passes the marks that were set beforehand.", "check_of_the_search": "Of 139 random reactions that were searched again, with 2.5 times the effort and other random starts, 0 of 263 species and 2 of 32 saddles came out over 4 kJ/mol lower. The largest fall in a barrier was 41 kJ/mol (13%). The reaction enthalpies moved by a mean of 0.1 kJ/mol (0.04%). That leaves out 1 whose repeat hadn't ended.", "products_less_reactants": {"enthalpy_at_298_K_kJ_per_mol": {"ωB97M-V": 228.9, "PBE0-D3(BJ)": 214.0, "r²SCAN-D4": 198.9, "ωB97M(2)": 235.0, "CCSD(T)": 234.4}, "agreement": "The 5 values agree on its sign. They span 36 kJ/mol, or 16% of ωB97M-V's.", "its_parts_kJ_per_mol": {"ωB97M-V electronic energy": 240.8, "spin–orbit shift": 0.2, "PBE0-D3(BJ) zero-point energy": -14.1, "heating to 298 K": 2.0}, "PBE0-D3(BJ)_entropy_at_298_K_J_per_mol_K": 182, "ωB97M-V_Gibbs_energy_at_1_bar_kJ_per_mol": {"298 K": 175, "500 K": 136, "700 K": 98}, "D3(BJ)_dispersion's_part_of_PBE0's_value_kJ_per_mol": 11.2}, "the_broken_bond_in_PBE0-D3(BJ)": {"ligand": "iPr", "distances_Å": {"In–C": 2.164}, "bond_order": 0.82, "relaxed_force_constant_N_per_m": 173, "ligand's_intrinsic_charge_e": -0.17, "ligand's_Bader_charge_e": -0.2, "electronic_energy_to_part_the_unrelaxed_fragments_kJ_per_mol": 256, "their_relaxation_afterwards_kJ_per_mol": {"the rest": -2, "the ligand": -29}}, "ceilings_on_the_rate": {"method": "A rough ceiling, as no path was searched: the equilibrium constant, times the rate at which the two products would rejoin if every collision of hard spheres 5 Å across did so, and at most kT/h. A barrier to rejoining, a change of spin or the need to line up makes the real rate lower, perhaps by powers of ten. It's the forward rate alone, in the high-pressure limit, so a small molecule at a reactor's pressure can be far slower, and a surface far faster. The rates aren't checked against measurements, and an error of 10 kJ/mol changes one 8-fold at 300 °C. The methods share their entropies, whose error can be tenfold too, and isn't in the spread.", "200 °C": {"log10_of_the_rate_per_s": {"ωB97M-V": -5.8, "PBE0-D3(BJ)": -4.1, "r²SCAN-D4": -2.5, "ωB97M(2)": -6.5, "CCSD(T)": -6.4}, "spread_across_methods_in_powers_of_ten": 4.0, "in_ωB97M-V": {"set_by": "the products' parting", "ΔH_kJ_per_mol": 228, "log10_of_the_prefactor_of_exp(−ΔH/RT)_per_s": 19.4}}, "300 °C": {"log10_of_the_rate_per_s": {"ωB97M-V": -1.4, "PBE0-D3(BJ)": 0.0, "r²SCAN-D4": 1.4, "ωB97M(2)": -1.9, "CCSD(T)": -1.9}, "spread_across_methods_in_powers_of_ten": 3.3, "in_ωB97M-V": {"set_by": "the products' parting", "ΔH_kJ_per_mol": 227, "log10_of_the_prefactor_of_exp(−ΔH/RT)_per_s": 19.3}}, "400 °C": {"log10_of_the_rate_per_s": {"ωB97M-V": 1.7, "PBE0-D3(BJ)": 2.9, "r²SCAN-D4": 4.1, "ωB97M(2)": 1.3, "CCSD(T)": 1.3}, "spread_across_methods_in_powers_of_ten": 2.8, "in_ωB97M-V": {"set_by": "the products' parting", "ΔH_kJ_per_mol": 225, "log10_of_the_prefactor_of_exp(−ΔH/RT)_per_s": 19.2}}}, "species": [{"species": "In(iPr)Cl2", "name": "dichloro(isopropyl)indium", "formula": "C3H7Cl2In", "spin": "singlet", "starts_relaxed": {"by the learned potential": 24, "by DFT, until clearly higher": 2}, "in_PBE0-D3(BJ)": {"bonds_to_the_centre": [{"ligand": "iPr", "count": 1, "distances_Å": {"In–C": 2.164}, "bond_order": 0.82, "relaxed_force_constant_N_per_m": 173, "ligand's_intrinsic_charge_e": -0.17}, {"ligand": "Cl", "count": 2, "distances_Å": {"In–Cl": 2.333}, "bond_order": 0.89, "relaxed_force_constant_N_per_m": 194, "ligand's_intrinsic_charge_e": -0.39}], "angles_degrees": {"C–In–Cl": [124], "Cl–In–Cl": [112]}, "centre's_charge_e": {"intrinsic": 0.95, "Bader": 1.41}, "dipole_moment_D": 4.34, "highest_filled_level_eV": -7.85, "orbital_gap_eV": 6.16, "zero_point_energy_kJ_per_mol": 249.6, "entropy_at_298_K_J_per_mol_K": 416, "strongest_harmonic_infrared_bands_[cm⁻¹,km/mol]": [[347, 47], [358, 79], [1217, 35], [3028, 67], [3096, 32]], "atoms_Å": "In 0.000 0.000 0.000; C -1.809 -1.914 -1.549; C -0.656 -1.984 -0.561; C -0.979 -2.813 0.672; H -2.076 -2.924 -1.880; H -2.703 -1.478 -1.097; H -1.567 -1.326 -2.435; H 0.223 -2.404 -1.059; H -1.841 -2.416 1.212; H -1.229 -3.838 0.376; H -0.143 -2.863 1.372; Cl -0.363 1.915 -1.282; Cl 1.137 0.494 1.977"}}, {"species": "InCl2", "name": "indium dichloride", "formula": "Cl2In", "spin": "doublet", "⟨S²⟩_in_ωB97M-V": 0.755, "starts_relaxed": {"by the learned potential": 8, "by DFT, until clearly higher": 3}, "in_PBE0-D3(BJ)": {"bonds_to_the_centre": [{"ligand": "Cl", "count": 2, "distances_Å": {"In–Cl": 2.352}, "bond_order": 0.95, "relaxed_force_constant_N_per_m": 178, "ligand's_intrinsic_charge_e": -0.36}], "angles_degrees": {"Cl–In–Cl": [119]}, "centre's_charge_e": {"intrinsic": 0.72, "Bader": 1.12}, "centre's_intrinsic_spin_population": 0.67, "dipole_moment_D": 2.57, "highest_filled_level_eV": -7.11, "orbital_gap_eV": 2.65, "zero_point_energy_kJ_per_mol": 4.5, "entropy_at_298_K_J_per_mol_K": 312, "strongest_harmonic_infrared_bands_[cm⁻¹,km/mol]": [[320, 19], [349, 82]], "atoms_Å": "In 0.000 0.000 0.000; Cl -2.211 -0.617 0.513; Cl 1.285 -1.389 -1.397"}}, {"species": "iPr", "name": "isopropyl radical", "formula": "C3H7", "smiles": "C[CH]C", "spin": "doublet", "⟨S²⟩_in_ωB97M-V": 0.754}], "run_times": ["search over shapes, conformers and spins, with the learned potential OrbMol-v2, 3 runs (3 to 13 atoms): 12 to 60 s each on 4 vCPUs (AMD EPYC, Intel Xeon).", "PBE0-D3(BJ) relaxations and vibrations, in the DFT code (13 atoms): 176 s on 8 vCPUs (AMD EPYC).", "single points in four functionals, with PBE0's charges and bond orders, in the DFT code (13 atoms): 108 s on 8 vCPUs (AMD EPYC).", "PBE0-D3(BJ) relaxations and vibrations, in the DFT code, 2 runs (3 to 10 atoms): 15 to 102 s each on 4 vCPUs (AMD EPYC).", "single points in four functionals, with PBE0's charges and bond orders, in the DFT code, 2 runs (3 to 10 atoms): 28 to 43 s each on 4 vCPUs (AMD EPYC).", "PBE0 single points without and with spin–orbit coupling, in the DFT code, 3 runs (3 to 13 atoms): 13 to 23 s each on 4 vCPUs (AMD EPYC).", "CCSD(T) in a triple-zeta basis, and MP2 in a quadruple-zeta one, in the DFT code (13 atoms): 91 s on 16 vCPUs (AMD EPYC).", "CCSD(T) in a triple-zeta basis, and MP2 in a quadruple-zeta one, in the DFT code, 2 runs (3 to 10 atoms): 14 to 24 s each on 8 vCPUs (AMD EPYC).", "PBE0-D3(BJ) single points of the two unrelaxed fragments, in the DFT code (3 atoms): 6 s on 4 vCPUs (AMD EPYC)."]}